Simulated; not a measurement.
{"title": "H(g) + NH₂* → NH* + H₂(g), at a surface Si atom on otherwise H-covered 4H-SiC(0001)", "sort": "abstraction by a radical", "process": "epitaxy on 4H-SiC from the vapour, or its doping, pretreatment or contamination", "equation": "H(g) + NH₂* → NH* + H₂(g)", "surface": "H-covered 4H-SiC(0001): the face that ends in Si. Each dangling bond bears H, except at the reacting site. The site is two neighbouring top atoms (Si and Si), of which the first bears NH₂ and the second H. The step takes place at the first of those two atoms. In the equation, * marks a group on the surface.", "molecules": ["atomic hydrogen"], "series": [{"series": "abstraction by a radical, as the reaction changes (crystal: 4H-SiC; face: (0001); cover of the other sites: H; other atom's group: H; at a surface Si atom)", "what_changes": "the reaction", "here": "H(g) + NH₂* → NH* + H₂(g)"}, {"series": "abstraction by a radical, as the face changes (reaction: H(g) + NH₂* → NH* + H₂(g); crystal: 4H-SiC; cover of the other sites: H; other atom's group: H)", "what_changes": "the face", "here": "(0001), at a surface Si atom"}], "method": {"slab": "The slab has 8 atomic layers, and was built at the bulk's r²SCAN+rVV10 lattice constants. Its lowest two layers are held, as is the underside's ending of H. The top's reconstruction and cover were chosen, and weren't tested against others. For this record DFT relaxed all but the 36 held atoms of the slab's 122 (Si₄₈C₄₈H₂₅N), in a periodic cell of 10.65 by 10.65 Å at 120° (0.98 nm²) that is 25 Å high.", "dft": "Plane-wave PAW DFT in our DFT code, with a cutoff of 510 eV (around which the plane waves fade out), a 2×2 mesh of k-points shifted from Γ by 0.5 and 0.5 of a step, Gaussian smearing of 0.02 eV and a dipole correction. Each gas is one molecule in a box, at the same cutoff. Structures were converged on r²SCAN+rVV10's own forces, to 0.03 eV/Å unless a doubt says otherwise, by our optimiser, in which a learned potential only chooses the next point. Each energy is then a single point with a search for lower electronic states, magnetic ones included. The values in HSE06-D3(BJ), rev-vdW-DF2, RPBE and ωB97M-V are such single points on r²SCAN+rVV10's structures, and not those methods' own minima or saddles. RPBE has no dispersion term, so can put a state that dispersion binds, as it does a large adsorbed molecule, far too high.", "search": "The radical was set down by rule at the most open site, and the path was sought in DFT from there. That came after searches with a learned potential had given no path. Each saddle has a negative curvature in DFT, and was followed down on both sides. Another path, or another reaction altogether, may exist.", "clusters": "A value “on a cluster” is the slab's in ωB97M-V, plus the named method's less ωB97M-V's on H6NSi, which is cut from each structure around the reacting atoms, with H on its 3 cut bonds. A gas is its own cluster. Those runs are our DFT code's, all-electron and scalar-relativistic, with the functionals in x2c-TZVPPall with added diffuse functions, and with no counterpoise correction. CCSD(T) is on restricted Hartree–Fock orbitals, with a frozen core and frozen natural orbitals, in x2c-TZVPPall, and MP2 adds the step to x2c-QZVPPall with diffuse functions, without extrapolating. Whatever the cluster leaves out, such as most of a molecule's binding by dispersion, stays the hybrid's. As a test of the cut, the change from r²SCAN+rVV10 to ωB97M-V in the barrier differs by 0.10 eV between cluster and slab, or 17% of that value.", "zero_point_terms": "They are harmonic, from the vibrations of 5 atoms at and around the reacting bonds, with all the others held. Each is for r²SCAN+rVV10's own states, and needn't suit a method whose value is between others.", "warnings": "The optimiser's points go through the program's interface for dynamics, which can warn of a trajectory's energy whenever the search jumps to an unrelated structure. A real change of electronic state at a given structure shows against its single point, and is then listed as a doubt."}, "known_errors": ["This sort of step missed our check against measurements. Against 3 measured activation energies for an H atom to take hydrogen from silicon or diamond, with zero-point terms added and the lowest of our mechanisms for each, r²SCAN+rVV10 was off by 0.15 eV on average (131% of their mean size), and too low in each. Most of that error is diamond's, as silicon has almost no barrier.", "On our structures, mostly of non-metals, VASP's single points repeated 133 of r²SCAN+rVV10's barriers to 0.008 eV on average (1% of their mean size), and 159 reaction energies to 0.012 eV (1%). A finer k-mesh moved such values by under 0.01 eV on average (under 1%), and by 0.17 eV at most.", "Energies are electronic ones, extrapolated to no smearing, with no zero-point, thermal or entropy terms and no spin–orbit coupling. They hold for this slab and coverage, and the slab's size wasn't varied for this case."], "reacting_bonds": {"site_and_mechanism": "the radical bonds to the H atom", "bonds_to_form": ["H123–H122"], "bonds_to_break": ["N120–H122"]}, "outcome": "One saddle was found on the path.", "values": [{"quantity": "barrier", "definition": "The energy of the saddle less that of the path's start. That minimum lies above the reactants apart in ωB97M-V, so there the rise from the gas is larger.", "eV": {"r²SCAN+rVV10": 0.6, "CCSD(T) on a cluster": 0.83, "HSE06-D3(BJ)": 0.72, "rev-vdW-DF2": 0.47, "RPBE": 0.49, "ωB97M-V": 0.77}, "agreement": "The slab's 4 methods with dispersion span 0.30 eV, or 50% of r²SCAN+rVV10's value.", "zero_point_term_to_add_eV": {"r²SCAN+rVV10": -0.04}}, {"quantity": "saddle's energy from the gas", "definition": "The energy of the saddle less that of the reactants apart. It's negative where the saddle lies below the gas's level.", "eV": {"r²SCAN+rVV10": 0.51, "CCSD(T) on a cluster": 0.84, "HSE06-D3(BJ)": 0.69, "rev-vdW-DF2": 0.38, "RPBE": 0.57, "ωB97M-V": 0.81}, "agreement": "The slab's 4 methods with dispersion agree on the sign, and span 0.43 eV, or 84% of r²SCAN+rVV10's value. RPBE, without dispersion, has the same sign as r²SCAN+rVV10.", "zero_point_term_to_add_eV": {"r²SCAN+rVV10": -0.02}}, {"quantity": "reverse barrier", "definition": "The energy of the saddle less that of the path's end.", "eV": {"r²SCAN+rVV10": 0.26, "CCSD(T) on a cluster": 0.46, "HSE06-D3(BJ)": 0.27, "rev-vdW-DF2": 0.2, "RPBE": 0.37, "ωB97M-V": 0.4}, "agreement": "The slab's 4 methods with dispersion span 0.20 eV, or 77% of r²SCAN+rVV10's value.", "zero_point_term_to_add_eV": {"r²SCAN+rVV10": 0.02}}, {"quantity": "largest rise", "definition": "Each method's own largest rise from one state to a later one, between the reactants and the products, among the states that it calculated. In r²SCAN+rVV10 it's from the path's start to the saddle.", "eV": {"r²SCAN+rVV10": 0.6, "CCSD(T) on a cluster": 0.84, "HSE06-D3(BJ)": 0.72, "rev-vdW-DF2": 0.47, "RPBE": 0.57, "ωB97M-V": 0.81}, "agreement": "The slab's 4 methods with dispersion span 0.34 eV, or 57% of r²SCAN+rVV10's value.", "zero_point_term_to_add_eV": {"r²SCAN+rVV10": -0.04}}, {"quantity": "adsorption energy", "definition": "The energy of the path's start less that of the reactants apart. It's negative where the gas binds, before it reacts. That state is only where the aimed path led.", "eV": {"r²SCAN+rVV10": -0.09, "CCSD(T) on a cluster": 0.01, "HSE06-D3(BJ)": -0.03, "rev-vdW-DF2": -0.09, "RPBE": 0.08, "ωB97M-V": 0.04}, "agreement": "The slab's 4 methods with dispersion disagree on the sign, and span 0.13 eV. RPBE, without dispersion, has the opposite sign to r²SCAN+rVV10.", "zero_point_term_to_add_eV": {"r²SCAN+rVV10": 0.02}}, {"quantity": "reaction energy", "definition": "The energy of the products apart less that of the reactants apart. It's negative where the step releases energy. The surface after was relaxed from this path's end, and may not be in its lowest form.", "eV": {"r²SCAN+rVV10": 0.28, "CCSD(T) on a cluster": 0.43, "HSE06-D3(BJ)": 0.49, "rev-vdW-DF2": 0.23, "RPBE": 0.19, "ωB97M-V": 0.46}, "agreement": "The slab's 4 methods with dispersion agree on the sign, and span 0.26 eV, or 93% of r²SCAN+rVV10's value. RPBE, without dispersion, has the same sign as r²SCAN+rVV10.", "zero_point_term_to_add_eV": {"r²SCAN+rVV10": -0.09}}, {"quantity": "reaction energy before anything leaves", "definition": "The energy of the path's end less that of the reactants apart.", "eV": {"r²SCAN+rVV10": 0.25, "CCSD(T) on a cluster": 0.38, "HSE06-D3(BJ)": 0.43, "rev-vdW-DF2": 0.18, "RPBE": 0.2, "ωB97M-V": 0.41}, "agreement": "The slab's 4 methods with dispersion agree on the sign, and span 0.25 eV, or 100% of r²SCAN+rVV10's value. RPBE, without dispersion, has the same sign as r²SCAN+rVV10.", "zero_point_term_to_add_eV": {"r²SCAN+rVV10": -0.05}}, {"quantity": "desorption energy of what leaves", "definition": "The energy of the products apart less that of the path's end. It includes the surface's relaxation afterwards, and no barrier to it was searched for.", "eV": {"r²SCAN+rVV10": 0.04, "CCSD(T) on a cluster": 0.05, "HSE06-D3(BJ)": 0.06, "rev-vdW-DF2": 0.05, "RPBE": -0.01, "ωB97M-V": 0.05}, "agreement": "The slab's 4 methods with dispersion agree on the sign, and span 0.02 eV.", "zero_point_term_to_add_eV": {"r²SCAN+rVV10": -0.05}}], "rate_constants": {"about": "log₁₀ of rates in s⁻¹ over one saddle at one site, by harmonic transition-state theory. Each takes its method's energies, and r²SCAN+rVV10's quantum vibrations of the atoms that the zero-point terms cover, with those under 50 cm⁻¹ raised to that. The spread is that of the methods with dispersion. It isn't the whole error, since tunnelling, other paths, anharmonic motion and the other atoms' entropy are left out. None is given where a barrier is too low for the theory, or from a molecule that the method binds by under 3kT. They haven't been checked against measurements, and aren't rates of growth or etching.", "tables": [{"of": "From the gas over the saddle. It's for a free site and an ideal gas at 1 Torr, and holds while adsorbed molecules mostly desorb again. None is given where they would mostly fill the site.", "rates": [{"celsius": 1100, "log10_per_second": {"r²SCAN+rVV10": 3.3, "CCSD(T) on a cluster": 2.1, "HSE06-D3(BJ)": 2.7, "rev-vdW-DF2": 3.8, "RPBE": 3.1, "ωB97M-V": 2.2}, "spread_in_decades": 1.7}, {"celsius": 1350, "log10_per_second": {"r²SCAN+rVV10": 3.6, "CCSD(T) on a cluster": 2.6, "HSE06-D3(BJ)": 3.1, "rev-vdW-DF2": 4.0, "RPBE": 3.4, "ωB97M-V": 2.7}, "spread_in_decades": 1.4}, {"celsius": 1600, "log10_per_second": {"r²SCAN+rVV10": 3.8, "CCSD(T) on a cluster": 2.9, "HSE06-D3(BJ)": 3.3, "rev-vdW-DF2": 4.2, "RPBE": 3.7, "ωB97M-V": 3.0}, "spread_in_decades": 1.3}]}]}, "states": {"about": "All of these are r²SCAN+rVV10's, unless a key names another method. An atom's number is its place in the cell, and a bonded neighbour is any atom within about 1.3 times the sum of the covalent radii, which at a saddle can be a mere contact. Energies count from the surface before the step, with any arriving gas far away. An imaginary wavenumber is from DFT's curvature along a direction that the optimiser's model gave, so its size is a lower limit. Stiff vibrations are the harmonic ones above 1300 cm⁻¹, of the atoms around the reacting bonds alone. Atoms' moments are Hirshfeld's. A slab's gap and edges are those of the whole thin slab at its k-points, surface states and underside included, so they aren't the material's own. Those points omit Γ, so they can overstate even the slab's gap, and serve only to compare states. Where a molecule has no bound empty level, its LUMO is a state of its box. The dipole is the whole cell's, and is positive where its positive end is on top.", "in_order": [{"state": "the surface before the step", "is": "a minimum", "lengths_Å": {"N120–H122": 1.01}, "stiff_vibrations_per_cm": [1574, 3558, 3648], "bonded_neighbours_Å": {"N120": "H121 1.01, H122 1.01, Si5 1.71", "H122": "N120 1.01"}, "bader_charges_e": {"N120": -1.58, "H122": 0.4}, "gap_eV": {"r²SCAN+rVV10": 3.15, "HSE06-D3(BJ)": 3.75}, "band_edges_from_the_vacuum_eV": {"r²SCAN+rVV10": {"highest_filled": -5.87, "lowest_empty": -2.72}, "HSE06-D3(BJ)": {"highest_filled": -6.25, "lowest_empty": -2.5}}, "dipole_e_Å": -0.82}, {"state": "the arriving gas", "is": "an atom of H", "bonded_neighbours_Å": {"H123": "none"}, "bader_charges_e": {"H123": 0.0}, "moments_muB": {"molecule": 1.0, "H123": 1.0}}, {"state": "the path's start", "is": "a minimum", "energy_eV": -0.09, "lengths_Å": {"H123–H122": 2.31, "N120–H122": 1.01}, "stiff_vibrations_per_cm": [1574, 3541, 3633], "bonded_neighbours_Å": {"N120": "H121 1.01, H122 1.01, Si5 1.71", "H122": "N120 1.01", "H123": "none"}, "bader_charges_e": {"N120": -1.58, "H122": 0.4, "H123": -0.01}, "moments_muB": {"cell": 1.0, "H123": 0.83}, "gap_eV": {"r²SCAN+rVV10": 2.75, "HSE06-D3(BJ)": 3.7}, "dipole_e_Å": -0.86}, {"state": "the saddle", "is": "a saddle", "energy_eV": 0.51, "lengths_Å": {"H123–H122": 0.83, "N120–H122": 1.44}, "angles_deg": {"N120–H122–H123": 163}, "imaginary_wavenumber_per_cm": 813, "stiff_vibrations_per_cm": [2617, 3473], "bonded_neighbours_Å": {"N120": "H121 1.02, Si5 1.74", "H122": "H123 0.83", "H123": "H122 0.83"}, "bader_charges_e": {"N120": -1.3, "H122": 0.16, "H123": -0.06}, "moments_muB": {"cell": 1.0, "N120": 0.55, "H123": 0.23}, "gap_eV": {"r²SCAN+rVV10": 1.53, "HSE06-D3(BJ)": 2.32}, "dipole_e_Å": -0.95}, {"state": "the path's end", "is": "a minimum", "energy_eV": 0.25, "lengths_Å": {"H123–H122": 0.74, "N120–H122": 2.79}, "stiff_vibrations_per_cm": [3469, 4394], "bonded_neighbours_Å": {"N120": "H121 1.02, Si5 1.74", "H122": "H123 0.74", "H123": "H122 0.74"}, "bader_charges_e": {"N120": -1.22, "H122": 0.01, "H123": -0.01}, "moments_muB": {"cell": 1.0, "N120": 0.78}, "gap_eV": {"r²SCAN+rVV10": 1.36, "HSE06-D3(BJ)": 2.23}, "dipole_e_Å": -0.99}, {"state": "the surface after the step", "is": "a minimum", "stiff_vibrations_per_cm": [3474], "bonded_neighbours_Å": {"N120": "H121 1.02, Si5 1.74"}, "bader_charges_e": {"N120": -1.21}, "moments_muB": {"cell": 1.0, "N120": 0.78}, "gap_eV": {"r²SCAN+rVV10": 1.38, "HSE06-D3(BJ)": 2.24}, "band_edges_from_the_vacuum_eV": {"r²SCAN+rVV10": {"highest_filled": -6.17, "lowest_empty": -4.79}, "HSE06-D3(BJ)": {"highest_filled": -6.54, "lowest_empty": -4.3}}, "dipole_e_Å": -0.99}, {"state": "the leaving gas", "is": "a molecule of H₂", "lengths_Å": {"H123–H122": 0.74}, "stiff_vibrations_per_cm": [4425], "bonded_neighbours_Å": {"H122": "H123 0.74", "H123": "H122 0.74"}, "bader_charges_e": {"H122": 0.0, "H123": 0.0}, "homo_lumo_gap_eV": {"r²SCAN+rVV10": 10.91, "HSE06-D3(BJ)": 11.48}}]}, "structures": {"about": "Positions in Å of the reacting groups and the atoms that hold them, with the vacuum along +z. The slab is periodic in its plane, so two bonded atoms may be printed a cell apart. The minima and saddles are r²SCAN+rVV10's.", "the path's start": "Si5 1.78 3.06 15.27; N120 1.85 2.94 16.98; H121 2.52 3.49 17.51; H122 1.03 2.74 17.52; H123 -1.12 3.09 18.29", "the saddle": "Si5 1.78 3.07 15.26; N120 1.99 2.91 16.98; H121 2.46 3.69 17.44; H122 0.81 2.94 17.80; H123 0.15 3.21 18.23", "the path's end": "Si5 1.77 3.08 15.24; N120 1.86 2.94 16.98; H121 1.75 3.79 17.53; H122 0.11 2.59 19.12; H123 -0.37 2.96 19.55"}, "run_times": ["relaxations with the learned potential PET-MAD and D3(BJ) (122 atoms): 29 s on 8 vCPUs (Intel Xeon).", "search for the step's paths with the learned potential PET-MAD and D3(BJ), 2 runs (123 atoms): 3,998 to 6,377 s each on 16 vCPUs (AMD EPYC).", "search for the lowest product with the learned potential PET-MAD and D3(BJ), 2 runs (123 atoms): 123 to 182 s each on 16 vCPUs (AMD EPYC).", "r²SCAN+rVV10 relaxation in our DFT code, with the learned potential PET-MAD choosing the steps, 3 runs (121 to 122 atoms): 41 to 172 s each on 16 vCPUs (AMD EPYC, Intel Xeon).", "r²SCAN+rVV10 single point in our DFT code, with a search for lower electronic states, 6 runs (121 to 123 atoms): 52 to 223 s each on 16 vCPUs (AMD EPYC, Intel Xeon).", "r²SCAN+rVV10 relaxation of a molecule in our DFT code, with the learned potential PET-MAD choosing the steps, 3 runs (1 to 2 atoms): 15 to 46 s each on 8 vCPUs (AMD EPYC, Intel Xeon).", "r²SCAN+rVV10 single point of a molecule in our DFT code, with a search for lower electronic states, 3 runs (1 to 2 atoms): 34 to 77 s each on 8 vCPUs (AMD EPYC, Intel Xeon).", "rev-vdW-DF2 single point of a molecule in our DFT code, with a search for lower electronic states, 3 runs (1 to 2 atoms): 10 to 32 s each on 8 vCPUs (AMD EPYC, Intel Xeon).", "RPBE single point of a molecule in our DFT code, with a search for lower electronic states, 3 runs (1 to 2 atoms): 6 to 16 s each on 8 vCPUs (AMD EPYC, Intel Xeon).", "HSE06-D3(BJ) single point of a molecule in our DFT code, with a search for lower electronic states, 3 runs (1 to 2 atoms): 8 to 28 s each on 8 vCPUs (AMD EPYC, Intel Xeon).", "ωB97M-V single point of a molecule in our DFT code, with a search for lower electronic states, 3 runs (1 to 2 atoms): 18 to 82 s each on 8 vCPUs (AMD EPYC, Intel Xeon).", "rev-vdW-DF2 single point in our DFT code, with a search for lower electronic states, 2 runs (121 to 122 atoms): 49 to 82 s each on 16 vCPUs (AMD EPYC, Intel Xeon).", "RPBE single point in our DFT code, with a search for lower electronic states, 2 runs (121 to 122 atoms): 44 to 49 s each on 16 vCPUs (AMD EPYC).", "HSE06-D3(BJ) single point in our DFT code, with a search for lower electronic states, 2 runs (121 to 122 atoms): 340 to 485 s each on 16 vCPUs (Intel Xeon, Intel Xeon 6975P-C).", "ωB97M-V single point in our DFT code, with a search for lower electronic states, 2 runs (121 to 122 atoms): 1,209 to 3,154 s each on 16 vCPUs (AMD EPYC, Intel Xeon).", "r²SCAN+rVV10 force constants by finite differences in our DFT code, 6 runs (121 to 123 atoms): 258 to 502 s each on 16 vCPUs (AMD EPYC, Intel Xeon).", "r²SCAN+rVV10 force constants by finite differences in our DFT code, 3 runs (1 to 2 atoms): 23 to 63 s each on 8 vCPUs (AMD EPYC, Intel Xeon).", "r²SCAN+rVV10 search for saddles and their ends in our DFT code, with the learned potential PET-MAD choosing the steps (123 atoms): 896 s on 16 vCPUs (Intel Xeon).", "rev-vdW-DF2 single points on 4 structures in our DFT code, with a search for lower electronic states (123 atoms): 962 s on 16 vCPUs (AMD EPYC).", "RPBE single points on 4 structures in our DFT code, with a search for lower electronic states (123 atoms): 203 s on 16 vCPUs (AMD EPYC).", "HSE06-D3(BJ) single points on 4 structures in our DFT code, with a search for lower electronic states (123 atoms): 64 s on one H100.", "ωB97M-V single points on 4 structures in our DFT code, with a search for lower electronic states (123 atoms): 169 s on one H100.", "single points of a molecule or a capped cluster in HSE06-D3(BJ), ωB97M-V, r²SCAN+rVV10, in a triple-zeta basis, in our DFT code, 7 runs (1 to 8 atoms): 3 to 17 s each on 8 vCPUs (AMD EPYC, Intel Xeon).", "CCSD(T) of a molecule or a capped cluster in a triple-zeta basis, with MP2 in a quadruple-zeta one, in our DFT code, 7 runs (1 to 8 atoms): 2 to 21 s each on 8 vCPUs (AMD EPYC)."]}